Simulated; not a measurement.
{"material": "amorphous Mg₀.₉P₀.₁O₁.₁₅ on GaN", "family": "amorphous insulators on GaN and silicon carbide", "design": {"channel": "GaN", "host": "Mg", "guest": "P", "share": 0.1, "nitrogen": 0}, "what": "one periodic stack of amorphous Mg₀.₉P₀.₁O₁.₁₅ and GaN(0001), with two interfaces", "formula": "Ga120Mg56H18N120O80P6", "method": "Quenched from the melt with the learned potential PET-MAD, and partly relaxed in r²SCAN with the channel's inner planes held. The barriers use this stack's line-up, HSE06 edges for the channel, and dielectric-dependent PBE0 edges for the vibrating glass. The channel is two mirrored halves, whose backs are capped with hydrogen and face each other across a gap.", "check_against_measurements": {"summary": "Barriers for holes were compared with 18 photoemission values from three groups, mostly of simple oxides on GaN. A change of insulator within one group's values was 0.63 eV off, against 1.03 eV for predicting no change, but among the metal oxides alone it was hardly better than predicting no change. Barriers for electrons failed the same check (1.6 eV off, no better than no change), and oxynitrides, the interface's own dipole and the other properties are unchecked.", "properties": {"barrier for holes": {"bar": "missed, with an error in a change of 0.63 eV, where 0.5 was allowed and predicting no change gives 1.03", "least_change_taken_as_resolved": "0.65 eV"}}, "failed": {"barrier for electrons": "an error in a change of 1.63 eV, against a bar of 0.50 and 1.60 for predicting no change"}}, "known_limit": "Against 12 measured cases on GaN and SiC, ten of this method's conduction edges were within about 0.8 eV, as often high as low. MgO's was about 3 eV too low, and that of an oxide of Al and Ti 1.5 eV too high. So a change in the barrier for electrons between insulators was no better than predicting none.", "caveats": ["By our own rule, a cell is partly crystallised if its cations' strongest Bragg peak is over half a perfect crystal's. Glassy ones have 0.15 to 0.4 of it, and some lie between.", "The hybrid's gaps of these glasses can miss those of real films by about 2 eV either way. Silica's is 9.9 eV against a measured 8.9 (Afanas'ev and Stesmans, 2000), and MgO's barriers on GaN are 2.3 eV for holes and 0.1 for electrons, against a measured 1.2 and 2.8 (Supardan and colleagues, 2019)."], "why_null": "On GaN, this method put the conduction edge about 3 eV too low for MgO, and 1.5 eV too high for an oxide of Al and Ti, so it gives no barrier for electrons for insulators like those.", "against_photoemission": "This very pair wasn't compared. In the check's MgO on GaN, the insulator's conduction edge over the channel's valence edge is 2.91 eV below one group's measured value, and the barrier for holes is 1.12 eV above one group's measured value. This design may miss by another amount.", "quench_ps": 13.8, "partly_crystallised": false, "strongest_bragg_peak_of_the_cations": 0.343, "barriers_ev": {"electrons": null, "holes": 1.861}, "r2scan_gap_at_one_k_point_ev": 2.121, "largest_force_left_ev_angstrom": 0.118, "structure_from_learned_potential": {"lattice_angstrom": [[9.567, 5.524, 0.0], [-9.567, 5.524, 0.0], [0.0, 0.0, 46.28]], "sites_fractional": [["Ga", 0.9976, 0.5011, 0.6056], ["Ga", 0.1674, 0.8326, 0.6063], ["Ga", 0.0053, 0.9993, 0.6064], ["Ga", 0.1637, 0.3304, 0.6065], ["Ga", 0.3299, 0.6635, 0.6063], ["Ga", 0.3343, 0.1647, 0.607], ["Ga", 0.4962, 0.4966, 0.6067], ["Ga", 0.6642, 0.8299, 0.6068], ["Ga", 0.5037, 0.9988, 0.6069], ["Ga", 0.6662, 0.3361, 0.6061], ["Ga", 0.8316, 0.6658, 0.6058], ["Ga", 0.8328, 0.1695, 0.6059], ["N", 0.1659, 0.6664, 0.592], ["N", 0.3361, 0.9992, 0.593], ["N", 0.1685, 0.166, 0.5925], ["N", 0.3304, 0.4971, 0.5925], ["N", 0.4994, 0.831, 0.5927], ["N", 0.4977, 0.3316, 0.5924], ["N", 0.6637, 0.6646, 0.5926], ["N", 0.8341, 0.9992, 0.5939], ["N", 0.666, 0.1675, 0.5925], ["N", 0.8315, 0.5005, 0.5916], ["N", 0.0002, 0.832, 0.5923], ["N", 0.9994, 0.3337, 0.5922], ["Ga", 0.1667, 0.6668, 0.5501], ["Ga", 0.3339, 0.0, 0.5505], ["Ga", 0.1672, 0.1668, 0.5503], ["Ga", 0.3331, 0.4996, 0.5503], ["Ga", 0.4999, 0.8331, 0.5503], ["Ga", 0.4996, 0.3331, 0.5503], ["Ga", 0.6661, 0.6663, 0.5503], ["Ga", 0.8335, 0.9998, 0.5508], ["Ga", 0.6664, 0.1668, 0.5502], ["Ga", 0.8331, 0.5, 0.5499], ["Ga", 0.0001, 0.8331, 0.5501], ["Ga", 0.0002, 0.3335, 0.5501], ["N", 0.0, 0.5, 0.5363], ["N", 0.1667, 0.8333, 0.5363], ["N", 0.0, 0.0, 0.5363], ["N", 0.1667, 0.3333, 0.5363], ["N", 0.3333, 0.6667, 0.5363], ["N", 0.3333, 0.1667, 0.5363], ["N", 0.5, 0.5, 0.5363], ["N", 0.6667, 0.8333, 0.5363], ["N", 0.5, 0.0, 0.5363], ["N", 0.6667, 0.3333, 0.5363], ["N", 0.8333, 0.6667, 0.5363], ["N", 0.8333, 0.1667, 0.5363], ["Ga", 0.0, 0.5, 0.494], ["Ga", 0.1667, 0.8333, 0.494], ["Ga", 0.0, 0.0, 0.494], ["Ga", 0.1667, 0.3333, 0.494], ["Ga", 0.3333, 0.6667, 0.494], ["Ga", 0.3333, 0.1667, 0.494], ["Ga", 0.5, 0.5, 0.494], ["Ga", 0.6667, 0.8333, 0.494], ["Ga", 0.5, 0.0, 0.494], ["Ga", 0.6667, 0.3333, 0.494], ["Ga", 0.8333, 0.6667, 0.494], ["Ga", 0.8333, 0.1667, 0.494], ["N", 0.1667, 0.6667, 0.4802], ["N", 0.3333, 1.0, 0.4802], ["N", 0.1667, 0.1667, 0.4802], ["N", 0.3333, 0.5, 0.4802], ["N", 0.5, 0.8333, 0.4802], ["N", 0.5, 0.3333, 0.4802], ["N", 0.6667, 0.6667, 0.4802], ["N", 0.8333, 1.0, 0.4802], ["N", 0.6667, 0.1667, 0.4802], ["N", 0.8333, 0.5, 0.4802], ["N", 0.0, 0.8333, 0.4802], ["N", 1.0, 0.3333, 0.4802], ["Ga", 0.1667, 0.6667, 0.4379], ["Ga", 0.3333, 1.0, 0.4379], ["Ga", 0.1667, 0.1667, 0.4379], ["Ga", 0.3333, 0.5, 0.4379], ["Ga", 0.5, 0.8333, 0.4379], ["Ga", 0.5, 0.3333, 0.4379], ["Ga", 0.6667, 0.6667, 0.4379], ["Ga", 0.8333, 1.0, 0.4379], ["Ga", 0.6667, 0.1667, 0.4379], ["Ga", 0.8333, 0.5, 0.4379], ["Ga", 0.0, 0.8333, 0.4379], ["Ga", 1.0, 0.3333, 0.4379], ["N", 0.0, 0.5, 0.4241], ["N", 0.1667, 0.8333, 0.4241], ["N", 0.0, 0.0, 0.4241], ["N", 0.1667, 0.3333, 0.4241], ["N", 0.3333, 0.6667, 0.4241], ["N", 0.3333, 0.1667, 0.4241], ["N", 0.5, 0.5, 0.4241], ["N", 0.6667, 0.8333, 0.4241], ["N", 0.5, 0.0, 0.4241], ["N", 0.6667, 0.3333, 0.4241], ["N", 0.8333, 0.6667, 0.4241], ["N", 0.8333, 0.1667, 0.4241], ["Ga", 0.0, 0.5, 0.3818], ["Ga", 0.1667, 0.8333, 0.3818], ["Ga", 0.0, 0.0, 0.3818], ["Ga", 0.1667, 0.3333, 0.3818], ["Ga", 0.3333, 0.6667, 0.3818], ["Ga", 0.3333, 0.1667, 0.3818], ["Ga", 0.5, 0.5, 0.3818], ["Ga", 0.6667, 0.8333, 0.3818], ["Ga", 0.5, 0.0, 0.3818], ["Ga", 0.6667, 0.3333, 0.3818], ["Ga", 0.8333, 0.6667, 0.3818], ["Ga", 0.8333, 0.1667, 0.3818], ["N", 0.1667, 0.6667, 0.368], ["N", 0.3333, 1.0, 0.368], ["N", 0.1667, 0.1667, 0.368], ["N", 0.3333, 0.5, 0.368], ["N", 0.5, 0.8333, 0.368], ["N", 0.5, 0.3333, 0.368], ["N", 0.6667, 0.6667, 0.368], ["N", 0.8333, 1.0, 0.368], ["N", 0.6667, 0.1667, 0.368], ["N", 0.8333, 0.5, 0.368], ["N", 0.0, 0.8333, 0.368], ["N", 1.0, 0.3333, 0.368], ["H", 0.3333, 1.0, 0.3459], ["H", 0.1667, 0.1667, 0.3459], ["H", 0.3333, 0.5, 0.3459], ["H", 0.5, 0.8333, 0.3459], ["H", 0.6667, 0.6667, 0.3459], ["H", 0.6667, 0.1667, 0.3459], ["H", 0.8333, 0.5, 0.3459], ["H", 0.0, 0.8333, 0.3459], ["H", 1.0, 0.3333, 0.3459], ["Ga", 0.0024, 0.4992, 0.9983], ["Ga", 0.1676, 0.832, 0.0001], ["Ga", 0.0033, 0.0012, 0.9991], ["Ga", 0.1732, 0.3349, 0.9988], ["Ga", 0.3373, 0.6634, 0.9983], ["Ga", 0.3383, 0.1662, 0.9992], ["Ga", 0.5023, 0.5015, 0.0012], ["Ga", 0.6706, 0.8311, 0.9994], ["Ga", 0.5048, 0.0008, 0.0026], ["Ga", 0.6712, 0.3335, 0.0048], ["Ga", 0.8386, 0.6693, 0.9994], ["Ga", 0.836, 0.1669, 0.0038], ["N", 0.1696, 0.6649, 0.0129], ["N", 0.3369, 0.9995, 0.0136], ["N", 0.1715, 0.167, 0.013], ["N", 0.335, 0.4995, 0.0144], ["N", 0.5029, 0.8326, 0.0131], ["N", 0.5026, 0.3325, 0.0143], ["N", 0.6713, 0.6666, 0.0144], ["N", 0.8364, 0.0, 0.0139], ["N", 0.6694, 0.1657, 0.0162], ["N", 0.8384, 0.5019, 0.0139], ["N", 0.0032, 0.8358, 0.014], ["N", 0.0043, 0.3338, 0.0134], ["Ga", 0.1674, 0.6664, 0.0554], ["Ga", 0.3331, 1.0, 0.0561], ["Ga", 0.1671, 0.1668, 0.0555], ["Ga", 0.3332, 0.5001, 0.0561], ["Ga", 0.5001, 0.8321, 0.0559], ["Ga", 0.4992, 0.3331, 0.0566], ["Ga", 0.6676, 0.6667, 0.0561], ["Ga", 0.8338, 0.999, 0.0563], ["Ga", 0.6668, 0.1661, 0.0579], ["Ga", 0.8355, 0.5019, 0.0563], ["Ga", 0.0004, 0.8338, 0.0559], ["Ga", 0.0019, 0.3347, 0.056], ["N", 0.0, 0.5, 0.0699], ["N", 0.1667, 0.8333, 0.0699], ["N", 0.0, 0.0, 0.0699], ["N", 0.1667, 0.3333, 0.0699], ["N", 0.3333, 0.6667, 0.0699], ["N", 0.3333, 0.1667, 0.0699], ["N", 0.5, 0.5, 0.0699], ["N", 0.6667, 0.8333, 0.0699], ["N", 0.5, 0.0, 0.0699], ["N", 0.6667, 0.3333, 0.0699], ["N", 0.8333, 0.6667, 0.0699], ["N", 0.8333, 0.1667, 0.0699], ["Ga", 0.0, 0.5, 0.1122], ["Ga", 0.1667, 0.8333, 0.1122], ["Ga", 0.0, 0.0, 0.1122], ["Ga", 0.1667, 0.3333, 0.1122], ["Ga", 0.3333, 0.6667, 0.1122], ["Ga", 0.3333, 0.1667, 0.1122], ["Ga", 0.5, 0.5, 0.1122], ["Ga", 0.6667, 0.8333, 0.1122], ["Ga", 0.5, 0.0, 0.1122], ["Ga", 0.6667, 0.3333, 0.1122], ["Ga", 0.8333, 0.6667, 0.1122], ["Ga", 0.8333, 0.1667, 0.1122], ["N", 0.1667, 0.6667, 0.1261], ["N", 0.3333, 1.0, 0.1261], ["N", 0.1667, 0.1667, 0.1261], ["N", 0.3333, 0.5, 0.1261], ["N", 0.5, 0.8333, 0.1261], ["N", 0.5, 0.3333, 0.1261], ["N", 0.6667, 0.6667, 0.1261], ["N", 0.8333, 1.0, 0.1261], ["N", 0.6667, 0.1667, 0.1261], ["N", 0.8333, 0.5, 0.1261], ["N", 0.0, 0.8333, 0.1261], ["N", 1.0, 0.3333, 0.1261], ["Ga", 0.1667, 0.6667, 0.1684], ["Ga", 0.3333, 1.0, 0.1684], ["Ga", 0.1667, 0.1667, 0.1684], ["Ga", 0.3333, 0.5, 0.1684], ["Ga", 0.5, 0.8333, 0.1684], ["Ga", 0.5, 0.3333, 0.1684], ["Ga", 0.6667, 0.6667, 0.1684], ["Ga", 0.8333, 1.0, 0.1684], ["Ga", 0.6667, 0.1667, 0.1684], ["Ga", 0.8333, 0.5, 0.1684], ["Ga", 0.0, 0.8333, 0.1684], ["Ga", 1.0, 0.3333, 0.1684], ["N", 0.0, 0.5, 0.1822], ["N", 0.1667, 0.8333, 0.1822], ["N", 0.0, 0.0, 0.1822], ["N", 0.1667, 0.3333, 0.1822], ["N", 0.3333, 0.6667, 0.1822], ["N", 0.3333, 0.1667, 0.1822], ["N", 0.5, 0.5, 0.1822], ["N", 0.6667, 0.8333, 0.1822], ["N", 0.5, 0.0, 0.1822], ["N", 0.6667, 0.3333, 0.1822], ["N", 0.8333, 0.6667, 0.1822], ["N", 0.8333, 0.1667, 0.1822], ["Ga", 0.0, 0.5, 0.2245], ["Ga", 0.1667, 0.8333, 0.2245], ["Ga", 0.0, 0.0, 0.2245], ["Ga", 0.1667, 0.3333, 0.2245], ["Ga", 0.3333, 0.6667, 0.2245], ["Ga", 0.3333, 0.1667, 0.2245], ["Ga", 0.5, 0.5, 0.2245], ["Ga", 0.6667, 0.8333, 0.2245], ["Ga", 0.5, 0.0, 0.2245], ["Ga", 0.6667, 0.3333, 0.2245], ["Ga", 0.8333, 0.6667, 0.2245], ["Ga", 0.8333, 0.1667, 0.2245], ["N", 0.1667, 0.6667, 0.2383], ["N", 0.3333, 1.0, 0.2383], ["N", 0.1667, 0.1667, 0.2383], ["N", 0.3333, 0.5, 0.2383], ["N", 0.5, 0.8333, 0.2383], ["N", 0.5, 0.3333, 0.2383], ["N", 0.6667, 0.6667, 0.2383], ["N", 0.8333, 1.0, 0.2383], ["N", 0.6667, 0.1667, 0.2383], ["N", 0.8333, 0.5, 0.2383], ["N", 0.0, 0.8333, 0.2383], ["N", 1.0, 0.3333, 0.2383], ["H", 0.3333, 1.0, 0.2603], ["H", 0.1667, 0.1667, 0.2603], ["H", 0.3333, 0.5, 0.2603], ["H", 0.5, 0.8333, 0.2603], ["H", 0.6667, 0.6667, 0.2603], ["H", 0.6667, 0.1667, 0.2603], ["H", 0.8333, 0.5, 0.2603], ["H", 0.0, 0.8333, 0.2603], ["H", 1.0, 0.3333, 0.2603], ["P", 0.4708, 0.441, 0.8327], ["Mg", 0.8477, 0.348, 0.7703], ["O", 0.162, 0.6374, 0.7456], ["Mg", 0.1839, 0.1685, 0.939], ["Mg", 0.5995, 0.0297, 0.7674], ["O", 0.012, 0.9984, 0.647], ["O", 0.3166, 0.7986, 0.8087], ["Mg", 0.6564, 0.6535, 0.6641], ["O", 0.3626, 0.8499, 0.9195], ["O", 0.5201, 0.174, 0.6951], ["O", 0.6878, 0.1987, 0.9177], ["O", 0.6731, 0.3047, 0.9634], ["Mg", 0.8547, 0.5305, 0.9345], ["O", 0.0401, 0.63, 0.9106], ["O", 0.6962, 0.6996, 0.7492], ["Mg", 0.9971, 0.4747, 0.7197], ["Mg", 0.1312, 0.7502, 0.8272], ["Mg", 0.3164, 0.4855, 0.6661], ["Mg", 0.3747, 0.8718, 0.8782], ["O", 0.8072, 0.8365, 0.8597], ["O", 0.8877, 0.8496, 0.6985], ["Mg", 0.0587, 0.9567, 0.7753], ["Mg", 0.2876, 0.238, 0.7329], ["O", 0.4069, 0.6166, 0.7521], ["O", 0.6662, 0.8303, 0.648], ["O", 0.8076, 0.17, 0.9616], ["Mg", 0.3204, 0.9879, 0.937], ["O", 0.1832, 0.1673, 0.7703], ["Mg", 0.326, 0.9683, 0.7923], ["Mg", 0.8541, 0.4901, 0.842], ["Mg", 0.2403, 0.157, 0.812], ["Mg", 0.9374, 0.0198, 0.8401], ["O", 0.5335, 0.6466, 0.9106], ["Mg", 0.132, 0.2843, 0.8853], ["O", 0.5156, 0.9963, 0.6475], ["P", 0.8647, 0.7452, 0.8727], ["O", 0.1774, 0.0115, 0.9141], ["Mg", 0.6738, 0.6543, 0.9401], ["O", 0.7237, 0.2793, 0.8429], ["O", 0.4964, 0.3452, 0.8556], ["O", 0.3269, 0.8447, 0.6949], ["Mg", 0.7728, 0.8659, 0.775], ["Mg", 0.5806, 0.7814, 0.733], ["Mg", 0.1993, 0.6905, 0.9407], ["Mg", 0.0072, 0.1775, 0.7721], ["Mg", 0.1618, 0.7907, 0.7225], ["Mg", 0.3369, 0.7352, 0.7702], ["O", 0.0028, 0.0095, 0.9589], ["O", 0.9691, 0.4559, 0.8697], ["P", 0.7674, 0.1814, 0.8274], ["O", 0.4898, 0.6641, 0.6959], ["Mg", 0.5282, 0.5539, 0.7702], ["O", 0.3105, 0.3252, 0.9081], ["Mg", 0.0068, 0.641, 0.7698], ["Mg", 0.1827, 0.1764, 0.6665], ["O", 0.355, 0.1687, 0.9589], ["Mg", 0.6697, 0.187, 0.6647], ["O", 0.1531, 0.3206, 0.6466], ["O", 0.9574, 0.2897, 0.7471], ["O", 0.9258, 0.0031, 0.7986], ["O", 0.4835, 0.3807, 0.7471], ["O", 0.1488, 0.4938, 0.6916], ["O", 0.1778, 0.3353, 0.9589], ["O", 0.8518, 0.6773, 0.9598], ["Mg", 0.5188, 0.3457, 0.9446], ["Mg", 0.8414, 0.0038, 0.6568], ["Mg", 0.9971, 0.3465, 0.6643], ["O", 0.6518, 0.2285, 0.7587], ["O", 0.1535, 0.937, 0.8098], ["O", 0.1614, 0.4929, 0.9033], ["O", 0.6658, 0.3435, 0.6459], ["O", 0.1944, 0.6895, 0.8668], ["Mg", 0.4746, 0.0042, 0.7174], ["O", 0.9249, 0.0928, 0.695], ["Mg", 0.5197, 0.8157, 0.9335], ["O", 0.6434, 0.987, 0.7256], ["O", 0.6269, 0.0697, 0.8142], ["Mg", 0.4847, 0.8098, 0.666], ["Mg", 0.6745, 0.344, 0.7207], ["O", 0.5658, 0.4688, 0.8057], ["Mg", 0.5366, 0.2971, 0.7776], ["O", 0.9973, 0.4915, 0.9584], ["O", 0.831, 0.1701, 0.6463], ["O", 0.17, 0.836, 0.6464], ["Mg", 0.2908, 0.6012, 0.7194], ["Mg", 0.8387, 0.003, 0.9388], ["Mg", 0.1548, 0.9663, 0.8729], ["O", 0.0033, 0.6683, 0.694], ["O", 0.3339, 0.1563, 0.6475], ["O", 0.1275, 0.0625, 0.7076], ["O", 0.6806, 0.8305, 0.9603], ["O", 0.422, 0.1617, 0.8055], ["O", 0.3233, 0.6572, 0.6461], ["Mg", 0.3579, 0.5008, 0.9349], ["Mg", 0.9964, 0.8157, 0.6644], ["O", 0.8552, 0.4984, 0.7453], ["Mg", 0.5068, 0.5008, 0.7132], ["O", 0.5246, 0.8699, 0.8595], ["O", 0.9254, 0.9974, 0.7433], ["O", 0.5124, 0.5734, 0.8499], ["O", 0.8778, 0.2572, 0.8043], ["Mg", 0.5113, 0.1686, 0.8412], ["O", 0.4899, 0.4913, 0.6467], ["P", 0.9674, 0.9972, 0.7116], ["P", 0.0922, 0.5685, 0.8864], ["O", 0.694, 0.9442, 0.9099], ["O", 0.9903, 0.5031, 0.6451], ["O", 0.5035, 0.4972, 0.962], ["O", 0.1342, 0.1297, 0.8587], ["O", 0.9699, 0.1917, 0.9114], ["O", 0.8718, 0.7691, 0.9057], ["O", 0.0287, 0.8049, 0.7498], ["O", 0.8273, 0.1219, 0.8501], ["Mg", 0.8453, 0.6679, 0.7254], ["O", 0.7706, 0.5906, 0.8649], ["O", 0.3609, 0.0475, 0.8684], ["O", 0.6776, 0.5124, 0.6961], ["Mg", 0.3475, 0.9926, 0.6634], ["O", 0.3445, 0.6565, 0.9586], ["O", 0.543, 0.0419, 0.9606], ["O", 0.1682, 0.8345, 0.9605], ["P", 0.6763, 0.1756, 0.9497], ["Mg", 0.5106, 0.8549, 0.8195], ["Mg", 0.3329, 0.2079, 0.8802], ["Mg", 0.0289, 0.3499, 0.9385], ["O", 0.0094, 0.7905, 0.8599], ["O", 0.5931, 0.8535, 0.7815], ["Mg", 0.4948, 0.3229, 0.6675], ["Mg", 0.8315, 0.5079, 0.6671], ["Mg", 0.5768, 0.512, 0.8867], ["Mg", 0.1569, 0.6611, 0.6662], ["Mg", 0.7835, 0.1235, 0.892], ["O", 0.6644, 0.4745, 0.9195], ["O", 0.3181, 0.36, 0.8239], ["O", 0.3938, 0.9374, 0.7558], ["O", 0.827, 0.6679, 0.6459], ["Mg", 0.8216, 0.1644, 0.7188], ["O", 0.8272, 0.3211, 0.6951], ["Mg", 0.6205, 0.7969, 0.8798], ["O", 0.3381, 0.3404, 0.6945], ["O", 0.97, 0.586, 0.8094], ["Mg", 0.0172, 0.8524, 0.9386]]}, "structure_after_r2scan": {"lattice_angstrom": [[9.567, 5.524, 0.0], [-9.567, 5.524, 0.0], [0.0, 0.0, 46.28]], "sites_fractional": [["Ga", 0.9955, 0.5037, 0.6054], ["Ga", 0.1659, 0.8359, 0.6063], ["Ga", 0.0034, 0.0025, 0.6064], ["Ga", 0.1616, 0.3334, 0.6064], ["Ga", 0.3278, 0.6658, 0.606], ["Ga", 0.3324, 0.168, 0.6069], ["Ga", 0.4944, 0.4994, 0.6064], ["Ga", 0.6632, 0.8328, 0.6061], ["Ga", 0.5017, 0.0014, 0.6065], ["Ga", 0.664, 0.3389, 0.606], ["Ga", 0.8293, 0.6681, 0.6059], ["Ga", 0.8309, 0.1729, 0.6056], ["N", 0.164, 0.6694, 0.592], ["N", 0.3344, 0.0022, 0.5929], ["N", 0.1668, 0.169, 0.5925], ["N", 0.3284, 0.4996, 0.5923], ["N", 0.4977, 0.8335, 0.5925], ["N", 0.4959, 0.3342, 0.5922], ["N", 0.6622, 0.6671, 0.5923], ["N", 0.833, 0.0026, 0.5936], ["N", 0.6639, 0.1702, 0.5923], ["N", 0.8296, 0.503, 0.5916], ["N", 0.9985, 0.8347, 0.5924], ["N", 0.9978, 0.3367, 0.592], ["Ga", 0.1664, 0.6671, 0.5502], ["Ga", 0.3337, 0.0005, 0.5506], ["Ga", 0.1671, 0.1672, 0.5504], ["Ga", 0.3327, 0.4998, 0.5504], ["Ga", 0.4996, 0.8334, 0.5504], ["Ga", 0.4994, 0.3334, 0.5504], ["Ga", 0.666, 0.6665, 0.5503], ["Ga", 0.8335, 0.0003, 0.5507], ["Ga", 0.6661, 0.1672, 0.5503], ["Ga", 0.8328, 0.5004, 0.55], ["Ga", 0.9999, 0.8333, 0.5503], ["Ga", 0.0001, 0.334, 0.5502], ["N", 0.0, 0.5, 0.5363], ["N", 0.1667, 0.8333, 0.5363], ["N", 0.0, 0.0, 0.5363], ["N", 0.1667, 0.3333, 0.5363], ["N", 0.3333, 0.6667, 0.5363], ["N", 0.3333, 0.1667, 0.5363], ["N", 0.5, 0.5, 0.5363], ["N", 0.6667, 0.8333, 0.5363], ["N", 0.5, 0.0, 0.5363], ["N", 0.6667, 0.3333, 0.5363], ["N", 0.8333, 0.6667, 0.5363], ["N", 0.8333, 0.1667, 0.5363], ["Ga", 0.0, 0.5, 0.494], ["Ga", 0.1667, 0.8333, 0.494], ["Ga", 0.0, 0.0, 0.494], ["Ga", 0.1667, 0.3333, 0.494], ["Ga", 0.3333, 0.6667, 0.494], ["Ga", 0.3333, 0.1667, 0.494], ["Ga", 0.5, 0.5, 0.494], ["Ga", 0.6667, 0.8333, 0.494], ["Ga", 0.5, 0.0, 0.494], ["Ga", 0.6667, 0.3333, 0.494], ["Ga", 0.8333, 0.6667, 0.494], ["Ga", 0.8333, 0.1667, 0.494], ["N", 0.1667, 0.6667, 0.4802], ["N", 0.3333, 1.0, 0.4802], ["N", 0.1667, 0.1667, 0.4802], ["N", 0.3333, 0.5, 0.4802], ["N", 0.5, 0.8333, 0.4802], ["N", 0.5, 0.3333, 0.4802], ["N", 0.6667, 0.6667, 0.4802], ["N", 0.8333, 1.0, 0.4802], ["N", 0.6667, 0.1667, 0.4802], ["N", 0.8333, 0.5, 0.4802], ["N", 0.0, 0.8333, 0.4802], ["N", 1.0, 0.3333, 0.4802], ["Ga", 0.1667, 0.6667, 0.4379], ["Ga", 0.3333, 1.0, 0.4379], ["Ga", 0.1667, 0.1667, 0.4379], ["Ga", 0.3333, 0.5, 0.4379], ["Ga", 0.5, 0.8333, 0.4379], ["Ga", 0.5, 0.3333, 0.4379], ["Ga", 0.6667, 0.6667, 0.4379], ["Ga", 0.8333, 1.0, 0.4379], ["Ga", 0.6667, 0.1667, 0.4379], ["Ga", 0.8333, 0.5, 0.4379], ["Ga", 0.0, 0.8333, 0.4379], ["Ga", 1.0, 0.3333, 0.4379], ["N", 0.0, 0.5, 0.4241], ["N", 0.1667, 0.8333, 0.4241], ["N", 0.0, 0.0, 0.4241], ["N", 0.1667, 0.3333, 0.4241], ["N", 0.3333, 0.6667, 0.4241], ["N", 0.3333, 0.1667, 0.4241], ["N", 0.5, 0.5, 0.4241], ["N", 0.6667, 0.8333, 0.4241], ["N", 0.5, 0.0, 0.4241], ["N", 0.6667, 0.3333, 0.4241], ["N", 0.8333, 0.6667, 0.4241], ["N", 0.8333, 0.1667, 0.4241], ["Ga", 0.0, 0.5, 0.3818], ["Ga", 0.1667, 0.8333, 0.3818], ["Ga", 0.0, 0.0, 0.3818], ["Ga", 0.1667, 0.3333, 0.3818], ["Ga", 0.3333, 0.6667, 0.3818], ["Ga", 0.3333, 0.1667, 0.3818], ["Ga", 0.5, 0.5, 0.3818], ["Ga", 0.6667, 0.8333, 0.3818], ["Ga", 0.5, 0.0, 0.3818], ["Ga", 0.6667, 0.3333, 0.3818], ["Ga", 0.8333, 0.6667, 0.3818], ["Ga", 0.8333, 0.1667, 0.3818], ["N", 0.1667, 0.6667, 0.368], ["N", 0.3333, 1.0, 0.368], ["N", 0.1667, 0.1667, 0.368], ["N", 0.3333, 0.5, 0.368], ["N", 0.5, 0.8333, 0.368], ["N", 0.5, 0.3333, 0.368], ["N", 0.6667, 0.6667, 0.368], ["N", 0.8333, 1.0, 0.368], ["N", 0.6667, 0.1667, 0.368], ["N", 0.8333, 0.5, 0.368], ["N", 0.0, 0.8333, 0.368], ["N", 1.0, 0.3333, 0.368], ["H", 0.3333, 1.0, 0.3459], ["H", 0.1667, 0.1667, 0.3459], ["H", 0.3333, 0.5, 0.3459], ["H", 0.5, 0.8333, 0.3459], ["H", 0.6667, 0.6667, 0.3459], ["H", 0.6667, 0.1667, 0.3459], ["H", 0.8333, 0.5, 0.3459], ["H", 0.0, 0.8333, 0.3459], ["H", 1.0, 0.3333, 0.3459], ["Ga", 0.0007, 0.4973, 0.9978], ["Ga", 0.1653, 0.8297, 0.0001], ["Ga", 0.0011, 0.9989, 0.9988], ["Ga", 0.1711, 0.333, 0.9988], ["Ga", 0.3353, 0.6609, 0.9979], ["Ga", 0.3381, 0.1653, 0.9999], ["Ga", 0.5013, 0.4998, 0.0011], ["Ga", 0.669, 0.829, 0.9989], ["Ga", 0.5034, 0.999, 0.0027], ["Ga", 0.6704, 0.3322, 0.0046], ["Ga", 0.8375, 0.6682, 0.9989], ["Ga", 0.8343, 0.1649, 0.0035], ["N", 0.1681, 0.6627, 0.0128], ["N", 0.3354, 0.9973, 0.0137], ["N", 0.1699, 0.1653, 0.013], ["N", 0.3339, 0.4979, 0.0143], ["N", 0.5012, 0.8305, 0.0129], ["N", 0.5027, 0.3317, 0.0146], ["N", 0.6702, 0.6652, 0.0142], ["N", 0.8346, 0.9983, 0.0137], ["N", 0.6685, 0.1645, 0.0162], ["N", 0.8375, 0.5006, 0.0137], ["N", 0.0017, 0.8343, 0.014], ["N", 0.0025, 0.3322, 0.0133], ["Ga", 0.1672, 0.6659, 0.0552], ["Ga", 0.3329, 0.9996, 0.0561], ["Ga", 0.1667, 0.1666, 0.0554], ["Ga", 0.333, 0.4999, 0.056], ["Ga", 0.4998, 0.8317, 0.0556], ["Ga", 0.4994, 0.3333, 0.0566], ["Ga", 0.6676, 0.6666, 0.0559], ["Ga", 0.8336, 0.9988, 0.0561], ["Ga", 0.6667, 0.1661, 0.0578], ["Ga", 0.8354, 0.5019, 0.0561], ["Ga", 1.0, 0.8337, 0.0558], ["Ga", 0.0016, 0.3345, 0.0558], ["N", 0.0, 0.5, 0.0699], ["N", 0.1667, 0.8333, 0.0699], ["N", 0.0, 0.0, 0.0699], ["N", 0.1667, 0.3333, 0.0699], ["N", 0.3333, 0.6667, 0.0699], ["N", 0.3333, 0.1667, 0.0699], ["N", 0.5, 0.5, 0.0699], ["N", 0.6667, 0.8333, 0.0699], ["N", 0.5, 0.0, 0.0699], ["N", 0.6667, 0.3333, 0.0699], ["N", 0.8333, 0.6667, 0.0699], ["N", 0.8333, 0.1667, 0.0699], ["Ga", 0.0, 0.5, 0.1122], ["Ga", 0.1667, 0.8333, 0.1122], ["Ga", 0.0, 0.0, 0.1122], ["Ga", 0.1667, 0.3333, 0.1122], ["Ga", 0.3333, 0.6667, 0.1122], ["Ga", 0.3333, 0.1667, 0.1122], ["Ga", 0.5, 0.5, 0.1122], ["Ga", 0.6667, 0.8333, 0.1122], ["Ga", 0.5, 0.0, 0.1122], ["Ga", 0.6667, 0.3333, 0.1122], ["Ga", 0.8333, 0.6667, 0.1122], ["Ga", 0.8333, 0.1667, 0.1122], ["N", 0.1667, 0.6667, 0.1261], ["N", 0.3333, 1.0, 0.1261], ["N", 0.1667, 0.1667, 0.1261], ["N", 0.3333, 0.5, 0.1261], ["N", 0.5, 0.8333, 0.1261], ["N", 0.5, 0.3333, 0.1261], ["N", 0.6667, 0.6667, 0.1261], ["N", 0.8333, 1.0, 0.1261], ["N", 0.6667, 0.1667, 0.1261], ["N", 0.8333, 0.5, 0.1261], ["N", 0.0, 0.8333, 0.1261], ["N", 1.0, 0.3333, 0.1261], ["Ga", 0.1667, 0.6667, 0.1684], ["Ga", 0.3333, 1.0, 0.1684], ["Ga", 0.1667, 0.1667, 0.1684], ["Ga", 0.3333, 0.5, 0.1684], ["Ga", 0.5, 0.8333, 0.1684], ["Ga", 0.5, 0.3333, 0.1684], ["Ga", 0.6667, 0.6667, 0.1684], ["Ga", 0.8333, 1.0, 0.1684], ["Ga", 0.6667, 0.1667, 0.1684], ["Ga", 0.8333, 0.5, 0.1684], ["Ga", 0.0, 0.8333, 0.1684], ["Ga", 1.0, 0.3333, 0.1684], ["N", 0.0, 0.5, 0.1822], ["N", 0.1667, 0.8333, 0.1822], ["N", 0.0, 0.0, 0.1822], ["N", 0.1667, 0.3333, 0.1822], ["N", 0.3333, 0.6667, 0.1822], ["N", 0.3333, 0.1667, 0.1822], ["N", 0.5, 0.5, 0.1822], ["N", 0.6667, 0.8333, 0.1822], ["N", 0.5, 0.0, 0.1822], ["N", 0.6667, 0.3333, 0.1822], ["N", 0.8333, 0.6667, 0.1822], ["N", 0.8333, 0.1667, 0.1822], ["Ga", 0.0, 0.5, 0.2245], ["Ga", 0.1667, 0.8333, 0.2245], ["Ga", 0.0, 0.0, 0.2245], ["Ga", 0.1667, 0.3333, 0.2245], ["Ga", 0.3333, 0.6667, 0.2245], ["Ga", 0.3333, 0.1667, 0.2245], ["Ga", 0.5, 0.5, 0.2245], ["Ga", 0.6667, 0.8333, 0.2245], ["Ga", 0.5, 0.0, 0.2245], ["Ga", 0.6667, 0.3333, 0.2245], ["Ga", 0.8333, 0.6667, 0.2245], ["Ga", 0.8333, 0.1667, 0.2245], ["N", 0.1667, 0.6667, 0.2383], ["N", 0.3333, 1.0, 0.2383], ["N", 0.1667, 0.1667, 0.2383], ["N", 0.3333, 0.5, 0.2383], ["N", 0.5, 0.8333, 0.2383], ["N", 0.5, 0.3333, 0.2383], ["N", 0.6667, 0.6667, 0.2383], ["N", 0.8333, 1.0, 0.2383], ["N", 0.6667, 0.1667, 0.2383], ["N", 0.8333, 0.5, 0.2383], ["N", 0.0, 0.8333, 0.2383], ["N", 1.0, 0.3333, 0.2383], ["H", 0.3333, 1.0, 0.2603], ["H", 0.1667, 0.1667, 0.2603], ["H", 0.3333, 0.5, 0.2603], ["H", 0.5, 0.8333, 0.2603], ["H", 0.6667, 0.6667, 0.2603], ["H", 0.6667, 0.1667, 0.2603], ["H", 0.8333, 0.5, 0.2603], ["H", 0.0, 0.8333, 0.2603], ["H", 1.0, 0.3333, 0.2603], ["P", 0.4687, 0.455, 0.8326], ["Mg", 0.8441, 0.373, 0.7727], ["O", 0.1547, 0.6518, 0.7452], ["Mg", 0.1828, 0.1648, 0.9408], ["Mg", 0.5886, 0.0428, 0.7683], ["O", 0.0085, 0.0057, 0.6468], ["O", 0.2934, 0.7914, 0.8082], ["Mg", 0.6497, 0.6592, 0.6644], ["O", 0.3587, 0.8472, 0.9198], ["O", 0.5127, 0.1764, 0.6941], ["O", 0.6786, 0.1885, 0.9178], ["O", 0.6713, 0.302, 0.9632], ["Mg", 0.8519, 0.5287, 0.9344], ["O", 0.035, 0.6194, 0.9094], ["O", 0.6845, 0.7076, 0.7488], ["Mg", 0.9933, 0.4809, 0.7211], ["Mg", 0.125, 0.6545, 0.8284], ["Mg", 0.3122, 0.492, 0.6661], ["Mg", 0.3664, 0.8756, 0.8785], ["O", 0.8088, 0.8406, 0.8595], ["O", 0.8781, 0.8605, 0.6981], ["Mg", 0.0417, 0.9774, 0.7732], ["Mg", 0.2689, 0.2603, 0.7331], ["O", 0.3986, 0.6293, 0.7488], ["O", 0.6643, 0.8368, 0.647], ["O", 0.8045, 0.1675, 0.9615], ["Mg", 0.3197, 0.9843, 0.9386], ["O", 0.1607, 0.1905, 0.7691], ["Mg", 0.3052, 0.9713, 0.7924], ["Mg", 0.8321, 0.4946, 0.8403], ["Mg", 0.2399, 0.191, 0.8073], ["Mg", 0.9224, 0.0253, 0.8397], ["O", 0.5229, 0.6352, 0.9106], ["Mg", 0.1215, 0.2737, 0.8857], ["O", 0.5112, 0.0005, 0.6471], ["P", 0.8654, 0.7491, 0.8728], ["O", 0.1844, 0.0149, 0.9161], ["Mg", 0.6707, 0.6505, 0.9395], ["O", 0.7115, 0.2869, 0.8406], ["O", 0.4859, 0.3523, 0.8542], ["O", 0.321, 0.8438, 0.6958], ["Mg", 0.7522, 0.8705, 0.7755], ["Mg", 0.5759, 0.7921, 0.731], ["Mg", 0.1943, 0.6864, 0.9405], ["Mg", 0.9823, 0.1913, 0.774], ["Mg", 0.1494, 0.8004, 0.722], ["Mg", 0.3359, 0.7488, 0.769], ["O", 0.9989, 0.0053, 0.9588], ["O", 0.9765, 0.4777, 0.8626], ["P", 0.7511, 0.1826, 0.8267], ["O", 0.4915, 0.6764, 0.6938], ["Mg", 0.5122, 0.5661, 0.7705], ["O", 0.2981, 0.3123, 0.9086], ["Mg", 0.0016, 0.6569, 0.769], ["Mg", 0.1794, 0.1843, 0.6667], ["O", 0.3561, 0.1679, 0.96], ["Mg", 0.6651, 0.1927, 0.6646], ["O", 0.1483, 0.3267, 0.6465], ["O", 0.9454, 0.3067, 0.7474], ["O", 0.903, 0.0093, 0.7983], ["O", 0.4639, 0.392, 0.7482], ["O", 0.143, 0.5034, 0.6915], ["O", 0.1705, 0.3298, 0.9589], ["O", 0.8497, 0.6745, 0.9594], ["Mg", 0.517, 0.3411, 0.9444], ["Mg", 0.8372, 0.0104, 0.6567], ["Mg", 0.9917, 0.3525, 0.6648], ["O", 0.6477, 0.2449, 0.7587], ["O", 0.1431, 0.9732, 0.807], ["O", 0.1351, 0.4649, 0.9008], ["O", 0.6612, 0.3488, 0.6456], ["O", 0.2076, 0.6795, 0.8682], ["Mg", 0.4647, 0.0116, 0.7181], ["O", 0.9109, 0.102, 0.6949], ["Mg", 0.5127, 0.8052, 0.9326], ["O", 0.6341, 0.9977, 0.7267], ["O", 0.609, 0.0718, 0.814], ["Mg", 0.4834, 0.816, 0.6645], ["Mg", 0.6751, 0.3554, 0.7204], ["O", 0.5658, 0.4848, 0.8057], ["Mg", 0.5308, 0.3122, 0.7767], ["O", 0.9941, 0.487, 0.9579], ["O", 0.8264, 0.1764, 0.6458], ["O", 0.1678, 0.844, 0.6463], ["Mg", 0.2879, 0.6322, 0.7166], ["Mg", 0.834, 0.9912, 0.9368], ["Mg", 0.1521, 0.9626, 0.8476], ["O", 0.9977, 0.6816, 0.6931], ["O", 0.3302, 0.1631, 0.6473], ["O", 0.115, 0.0761, 0.7082], ["O", 0.6758, 0.8243, 0.9599], ["O", 0.4107, 0.1728, 0.8032], ["O", 0.3187, 0.6632, 0.6457], ["Mg", 0.3525, 0.4901, 0.9353], ["Mg", 0.9911, 0.8235, 0.6643], ["O", 0.8493, 0.5143, 0.7442], ["Mg", 0.4989, 0.5116, 0.7138], ["O", 0.5164, 0.871, 0.8597], ["O", 0.9074, 0.0052, 0.7431], ["O", 0.5137, 0.5871, 0.8504], ["O", 0.8603, 0.2501, 0.803], ["Mg", 0.4968, 0.1825, 0.8397], ["O", 0.4858, 0.4974, 0.6461], ["P", 0.9543, 0.0075, 0.7118], ["P", 0.0873, 0.5602, 0.8853], ["O", 0.6835, 0.9275, 0.9089], ["O", 0.9856, 0.5086, 0.6448], ["O", 0.5007, 0.4915, 0.962], ["O", 0.1203, 0.1276, 0.8571], ["O", 0.9537, 0.1774, 0.9111], ["O", 0.8711, 0.771, 0.9058], ["O", 0.0204, 0.8204, 0.7497], ["O", 0.8102, 0.1253, 0.8499], ["Mg", 0.8359, 0.6787, 0.7254], ["O", 0.7634, 0.5943, 0.8653], ["O", 0.345, 0.0385, 0.8634], ["O", 0.667, 0.5164, 0.6959], ["Mg", 0.3465, 0.0015, 0.6636], ["O", 0.3376, 0.6486, 0.9581], ["O", 0.5392, 0.0387, 0.9611], ["O", 0.1637, 0.8288, 0.9607], ["P", 0.6723, 0.1713, 0.95], ["Mg", 0.4945, 0.8596, 0.82], ["Mg", 0.2836, 0.1537, 0.8857], ["Mg", 0.016, 0.336, 0.9385], ["O", 0.0057, 0.7828, 0.8594], ["O", 0.5698, 0.8539, 0.7816], ["Mg", 0.4911, 0.3315, 0.668], ["Mg", 0.8272, 0.5143, 0.6672], ["Mg", 0.5667, 0.5021, 0.8869], ["Mg", 0.1499, 0.6673, 0.6657], ["Mg", 0.7649, 0.1054, 0.8917], ["O", 0.6614, 0.4705, 0.9193], ["O", 0.3185, 0.3868, 0.8219], ["O", 0.3839, 0.9487, 0.7566], ["O", 0.8217, 0.6737, 0.6457], ["Mg", 0.8114, 0.1756, 0.7198], ["O", 0.8211, 0.3307, 0.6946], ["Mg", 0.604, 0.7807, 0.8776], ["O", 0.3326, 0.3502, 0.6938], ["O", 0.9513, 0.556, 0.8054], ["Mg", 0.0205, 0.8548, 0.937]]}, "definitions": "The barrier for holes is the channel's valence edge less the insulator's, and that for electrons is the insulator's conduction edge less the channel's. By our own rule, the glass's valence edge passes over one filled level for every 20 anions, which in oxides usually puts it 0.2 to 0.7 eV under the highest, and with nitrogen can put it further. Its conduction edge passes over up to as many empty levels that are spread over fewer than ten atoms.", "run_times": ["r²SCAN and HSE06 on the channel's crystal (4 atoms): 11 s on 16 vCPUs (Intel Xeon).", "melt, quench and vibrations of the glass with PET-MAD, 6 runs (129 atoms): 1,423 to 2,950 s each on 4 vCPUs (AMD EPYC, Intel Xeon).", "r²SCAN relaxation of the glass in the DFT code, 6 runs (129 atoms): 160 to 413 s each on 16 vCPUs (Intel Xeon).", "levels of the glass in the DFT code, once with HSE06 and twice with dielectric-dependent PBE0, 6 runs (129 atoms): 601 to 779 s each on 16 vCPUs (Intel Xeon).", "melt and quench of the insulator on the channel with PET-MAD, 10 runs (310 atoms): 1,066 to 3,032 s each on 16 vCPUs (AMD EPYC, Intel Xeon).", "r²SCAN relaxation of the stack in the DFT code, 10 runs (400 atoms): 438 to 1,544 s each on 16 vCPUs (Intel Xeon)."]}